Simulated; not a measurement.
{"formula": "TlAs2O6", "space_group": "P-31m", "property": "Seebeck coefficient against doping and temperature", "of": {"carriers": "electrons"}, "method": {"name": "Boltzmann equation at a constant relaxation time, on r²SCAN's bands with spin–orbit coupling", "program": "The DFT code and BoltzTraP2 26.3.1", "known_error": "In our only tests with gaps over 1 eV in r²SCAN, on three oxides and TiCoSb, whose gaps reach 2.2 eV, it fell short of all 14 measured coefficients, typically by a third. Our checks add no k-points between the lines that a note describes, so a value can occasionally be off by several times what they show, above all where many bands cross near an edge, as in a supercell."}, "notes": ["Each mass is that of one parabolic band with as many electrons and the same conductivity or Seebeck coefficient.", "The values without an axis are for grains of all orientations side by side.", "While one sign of carrier conducts, the coefficient depends on how the relaxation time changes with energy, and not on its length. The second set of values has scattering in proportion to the density of states, which in doped crystals missed measurements by more, nearly always falling short, and sometimes had the wrong sign.", "The highest power factor is sought among the dopings of 10¹⁷ to 10²¹ per cm³ that give the coefficient the carriers' own sign, and leave the Fermi level within 0.5 eV of the gap.", "Doping only moves the Fermi level in the static crystal's bands, which is crude at 10²¹ per cm³. Phonon drag and polarons are left out, and whether the crystal can be so doped or so heated isn't calculated.", "The remaining notes are on the crystal's structure and ground state.", "The gap in r²SCAN is typically 20 to 30% too narrow, by our tests."], "caution": "Some of these results are doubtful; see the notes after them.", "values": {"net_doping_per_cm3": [1e+18, 1e+19, 1e+20, 1e+21], "seebeck_coefficient_microvolt_per_K": {"300 K": [-333, -152, -42, null], "600 K": [-425, -233, -83, null], "900 K": [-480, -286, -118, null]}, "seebeck_coefficient_with_scattering_by_density_of_states_microvolt_per_K": {"300 K": [-285, -110, -16, null], "600 K": [-370, -180, -36, null], "900 K": [-420, -226, -59, null]}, "seebeck_coefficient_by_axis_microvolt_per_K": {"a": {"300 K": [-335, -154, -45, null], "600 K": [-429, -238, -89, null], "900 K": [-488, -294, -129, null]}, "c": {"300 K": [-330, -149, -37, null], "600 K": [-418, -226, -69, null], "900 K": [-466, -271, -94, null]}}, "conductivity_over_relaxation_time_1e18_per_ohm_m_s": {"300 K": [0.094, 0.91, 7.4, null], "600 K": [0.086, 0.84, 7.0, null], "900 K": [0.078, 0.77, 6.5, null]}, "conductivity_over_relaxation_time_by_axis_1e18_per_ohm_m_s": {"a": {"300 K": [0.086, 0.84, 7.2, null], "600 K": [0.081, 0.8, 7.0, null], "900 K": [0.075, 0.74, 6.7, null]}, "c": {"300 K": [0.11, 1.0, 7.7, null], "600 K": [0.097, 0.94, 7.1, null], "900 K": [0.084, 0.82, 6.3, null]}}, "undoped_seebeck_coefficient_microvolt_per_K": {"900 K": -626}, "undoped_seebeck_coefficient_with_scattering_by_density_of_states_microvolt_per_K": {"900 K": -809}, "undoped_seebeck_coefficient_by_axis_microvolt_per_K": {"a": {"900 K": -704}, "c": {"900 K": -500}}, "undoped_conductivity_over_relaxation_time_1e18_per_ohm_m_s": {"900 K": 0.00091}, "undoped_conductivity_over_relaxation_time_by_axis_1e18_per_ohm_m_s": {"a": {"900 K": 0.00084}, "c": {"900 K": 0.001}}, "undoped_carriers_of_each_sign_per_cm3": {"900 K": 1e+16}, "fermi_level_above_the_conduction_band_bottom_eV": {"300 K": [-0.03, 0.05, 0.24, null], "600 K": [-0.13, 0.01, 0.23, null], "900 K": [-0.24, -0.05, 0.2, null]}, "conductivity_mass_in_electron_masses": {"300 K": [0.3, 0.31, 0.38, null], "600 K": [0.33, 0.33, 0.4, null], "900 K": [0.36, 0.37, 0.43, null]}, "seebeck_mass_in_electron_masses": {"300 K": [0.29, 0.29, 0.31, null], "600 K": [0.29, 0.3, 0.31, null], "900 K": [0.3, 0.3, 0.32, null]}, "highest_power_factor_over_relaxation_time_1e10_W_per_m_K2_s": {"300 K": 2.1, "600 K": 5.6, "900 K": 9.4}, "doping_at_that_power_factor_per_cm3": {"300 K": 1e+19, "600 K": 4e+19, "900 K": 6e+19}, "seebeck_coefficient_at_that_power_factor_microvolt_per_K": {"300 K": -134, "600 K": -141, "900 K": -149}, "gap_of_these_bands_eV": 1.51}, "structure": {"cell": {"a": 4.868, "c": 11.154}, "sites": [["Tl", "1a", 0, 0, 0], ["Tl", "1b", 0, 0, 0.5], ["As", "4h", "1/3", "2/3", 0.2201], ["O", "6k", 0.3749, 0, 0.1227], ["O", "6k", 0.3809, 0, 0.6935]], "relaxed_in": "r²SCAN", "starting_structure": "a calculated one from the Open Quantum Materials Database"}, "ground_state": {"method": "r²SCAN", "program": "dft", "energy_above_hull_meV_per_atom": 0, "magnetic_order": "none"}, "notes_on_the_results": {"notes": ["The bands have a gap of 1.51 eV, against a gap of 1.52 eV without spin–orbit coupling.", "Within 0.3 eV of their bottom, the conduction bands have minima at A (one valley). Valleys with a barrier of under 15 meV between them count as one. Where two bands cross, the interpolation can make the crossing look like a valley.", "The sums count the calculated bands' states within 1.2 eV of the band edges, with BoltzTraP2's limit on the Fermi function's argument (fd._FD_XMAX) set to 60. For the second set, our script finds the mean squared velocity at each energy in bins of 0.005 meV, on up to eight randomly shifted k-meshes.", "BoltzTraP2 interpolated the bands from 426 k-points that symmetry leaves distinct, and misses further points near the edges by about 1 meV. The crystal's lattice planes lie up to 11.2 Å apart, so each k-point near a band edge was put on a line of 16 across the zone, at right angles to those planes. As a check, the sums were repeated with lines of half as many, and with a Fourier series that is smoother from one line to the next, each time with other random shifts. That changes the given tables of Seebeck coefficients and conductivities by 1% or less, with a coefficient's size taken as at least 86 μV/K and at most 500.", "The undoped values hang on the gap, and the coefficient above all on the assumption that electrons and holes have the same relaxation time. At 900 K they hold only for a perfect crystal, since a real one's defects can outnumber so few carriers. At 300 and 600 K so few carriers cross the gap that they aren't given.", "A null Seebeck coefficient at one doping is where the Fermi level would lie over 0.5 eV beyond the gap, which wasn't calculated."]}, "run_times": {"this_property": ["r²SCAN+SOC single point with band energies, 3 runs (18 atoms, 48 k-points): from 9 s (bands at 3 k-points) to 42 s (bands at 129 k-points) on 16 vCPUs (AMD EPYC), summing to 69 s.", "r²SCAN+SOC single point with band energies, 2 runs (18 atoms, 48 k-points): 3.4 min (bands at 152 k-points) and 3.7 min (bands at 153 k-points) on 16 vCPUs (Intel Xeon).", "BoltzTraP2, band interpolation and Boltzmann transport, 3 runs (18 atoms, 9 bands): from 15 s (426 irreducible k-points) to 16 s (226 irreducible k-points) on 4 vCPUs (AMD EPYC), summing to 46 s.", "BoltzTraP2, band interpolation and search for valleys (18 atoms, 9 bands, 127 irreducible k-points): 4 s on 4 vCPUs (Intel Xeon).", "Together these used 2.3 vCPU-hours."]}}